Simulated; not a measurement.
{"formula": "Bi2FeGaO6", "space_group": "P1", "property": "surface energy and band edges", "of": {"face": "(0 0 1)", "terminations": ["0.5 O (out of 2 O), with O at 1.51 Å beneath it as cut", "1.5 O (out of 2 O), with Bi at 0.82 Å beneath it as cut"]}, "method": {"name": "r²SCAN+U (U = 2.5 eV on Fe) on a slab", "program": "dft"}, "notes": ["The cut shares one plane's atoms unevenly between the two sides, and a face that ends in a whole plane can have very different values.", "The cut breaks 6.6 Bi–O (2.18 to 2.39 Å), 2.2 Fe–O (1.98 Å) and 2.2 Ga–O (1.92 Å) bonds per nm², besides 6.6 Bi–O (2.70 to 2.71 Å) contacts, for the two new faces together.", "The slab's two sides differ, so its energy and stress are their means, and any pair of numbers is in the order of the terminations.", "With a U, the d or f electrons at a face may have several states, and no other was sought.", "The slab is bare and stoichiometric. A learned potential (PET-OMat) chose its cut.", "The values leave out spin–orbit coupling.", "The remaining notes are on the crystal's structure and ground state.", "In our tests on oxides, the gap in r²SCAN with a U missed measured ones by 0.5 eV on average, and was about as often too wide as too narrow.", "With spin–orbit coupling a gap in r²SCAN+U is usually too narrow, so it needn't be nearer the real one than the gap without.", "r²SCAN+U can choose the wrong magnetic order, or give one to a crystal that really has none."], "caution": "Some of these results are doubtful; see the notes after them.", "values": {"mean_surface_energy_J_per_m2": null, "ionisation_energy_eV": null, "electron_affinity_eV": null}, "structure": {"cell": {"a": 3.812, "b": 5.996, "c": 6.049, "alpha": 75.39, "beta": 87.4, "gamma": 87.63}, "sites": [["Bi", "1a", 0, 0, 0], ["Bi", "1a", -0.0485, 0.5078, 0.5097], ["Fe", "1a", 0.5426, 0.5333, 0.0449], ["Ga", "1a", 0.5436, 0.0289, 0.5475], ["O", "1a", 0.0449, 0.0831, 0.6183], ["O", "1a", 0.0405, 0.6066, 0.1032], ["O", "1a", 0.5599, 0.3389, 0.3614], ["O", "1a", 0.5432, 0.8669, 0.8722], ["O", "1a", 0.5854, 0.8196, 0.3733], ["O", "1a", 0.592, 0.3549, 0.8374]], "relaxed_in": "r²SCAN+U (U = 2.5 eV on Fe)", "starting_structure": "a calculated one from the Materials Project", "slab": {"atoms": 60, "thickness_A": 17.5, "surface_cell": {"a": 6.97, "b": 7.24, "gamma": 64.9}}}, "ground_state": {"method": "r²SCAN+U", "program": "dft", "energy_above_hull_meV_per_atom": 20, "magnetic_order": "antiferromagnetic"}, "notes_on_the_results": {"notes": ["As cut, the slab has an electric field inside, from a polar cut or from charge that passes between its sides, and it wasn't relaxed. Another termination of this face needn't have one. Such a field tilts a slab's levels, and makes its energy depend on its thickness. So its figures are unreliable, and none is given as a value."], "on_the_method": {"known_error": "None applies, since it gives no value."}}, "run_times": {"this_property": ["The learned potential PET-OMat, first guess at the structure, which DFT may not use (20 atoms): 10 s on 4 vCPUs (AMD EPYC).", "The learned potential PET-OMat, screening and relaxations of candidate slabs, 6 runs (at most 96 atoms): from 1.7 min (1 face) to 6.5 min (12 faces) on 16 vCPUs (AMD EPYC), summing to 19 min.", "r²SCAN+U single point, 26 runs (spin-polarised): from 9 s (20 atoms, 36 k-points) to 20 min (60 atoms, 64 k-points, cell with vacuum) on 16 vCPUs, summing to 2.9 h.", "r²SCAN+U single point, 4 runs (spin-polarised, cell with vacuum): from 36 min (100 atoms, 48 k-points) to 90 min (120 atoms, 40 k-points) on 32 vCPUs (Intel Xeon), summing to 3.5 h.", "r²SCAN+U single point with band energies (20 atoms, 3×3×3 k-mesh, bands at 1 k-point, spin-polarised): 14 s on 16 vCPUs (Intel Xeon).", "HSE06 single point with band energies (20 atoms, 3×3×3 k-mesh, bands at 2 k-points, spin-polarised): 84 s on 16 vCPUs (Intel Xeon).", "Together these used 166 vCPU-hours.", "These runs were for 10 cuts of its faces together."]}}